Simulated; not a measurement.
{"formula": "Lu(OH)2Cl", "space_group": "Pnma", "property": "lattice thermal conductivity", "of": {"temperature_K": 300}, "method": {"name": "the phonons' Boltzmann equation with three-phonon, four-phonon and isotope scattering, and wave-like tunnelling between branches, on forces from r²SCAN+rVV10", "program": "The DFT code, and phono3py 4.13, with our own scripts for the force constants, the four-phonon rates and the isotopes' scattering", "known_error": "In our test of r²SCAN+rVV10 near 300 K on 14 crystals of layers or chains, and none of molecules, it was typically a factor of 1.4 from the measured value, and mostly too high. None of those was a metal or a magnet, or held hydrogen. Our first tests had four-phonon rates from the quartic constants alone. With this record's method, on r²SCAN's or r²SCAN+rVV10's forces from the DFT code, 68 crystals' conductivities near 300 K lay a median of 12% above their measured values, and missed them by a factor of 1.3 on average. Most of those have no molecular ion."}, "notes": ["The conductivity is a mean over directions, for the perfect lattice as it is at 0 K, whether or not that survives to this temperature.", "The force constants were fitted to the forces in 58 randomly displaced supercells, with Born charges found by perturbation theory with r²SCAN.", "Across weak bonds the value is the least sure: in three layered crystals, other random supercells moved it by 11 to 24%, and the ratio of the best direction to the worst by up to 37%.", "The strongest bonds set the cubic forces' share, which says little of a loosely held atom.", "The carriers' medians are weighted by the heat that each mode carries, and that of the free path needn't be the product of the other two. These medians follow whichever modes still carry the heat, so more scattering can raise them.", "The carriers' speed along a direction is only its part that way, and the figures that name no direction are of the mean.", "Branches are counted from the lowest at each wavevector.", "The phonons' mesh has 273 wavevectors, and a listed mode's share of the heat is that of all its equivalent wavevectors together. The modes nearest Γ also stand for the longer waves that the mesh misses, so their shares, and those of the lowest frequencies, depend on the mesh.", "Tunnelling between branches is in the conductivity, and is left out of the shares of the heat and of the medians.", "Hydrogen's zero-point motion is large, and its effect on the force constants is left out. In our test, r²SCAN gave LiH 1.5 times its measured conductivity, and NaH 3 times a pressed pellet's.", "Wavevectors q are in the reciprocal axes of the conventional cell.", "The remaining notes are on the crystal's structure and ground state.", "The gap in r²SCAN+rVV10 is typically 20 to 30% too narrow, by our tests."], "structure": {"cell": {"a": 12.556, "b": 3.493, "c": 6.138}, "sites": [["Lu", "4c", 0.0537, 0.25, 0.2498], ["O", "4c", 0.0468, 0.25, 0.6306], ["O", "4c", 0.4197, 0.25, 0.5002], ["H", "4c", 0.1181, 0.25, 0.6919], ["H", "4c", 0.3465, 0.25, 0.4508], ["Cl", "4c", 0.2875, 0.25, 0.8877]], "relaxed_in": "r²SCAN+rVV10", "starting_structure": "a measured one from the Crystallography Open Database"}, "values": {"conductivity_W_per_m_K": 5.6, "conductivity_by_axis_W_per_m_K": {"a": 2.2, "b": 9.6, "c": 5.1}, "isotopically_pure_conductivity_W_per_m_K": 5.7, "conductivity_in_100_nm_grains_W_per_m_K": 4.0, "conductivity_by_axis_within_one_100_nm_grain_W_per_m_K": {"a": 1.2, "b": 7.1, "c": 3.6}, "frequency_below_which_heat_is_carried_in_100_nm_grains_cm-1": {"50%": 80, "90%": 294}, "percent_of_heat_by_the_lowest_three_branches_in_100_nm_grains": 34, "lattice_thermal_diffusivity_mm2_per_s": 2.3, "isochoric_heat_capacity_MJ_per_m3_K": 2.42, "heat_carriers": {"median_free_path_nm": 25, "median_speed_km_per_s": 2.2, "median_lifetime_ps": 10.0, "percent_of_heat_capacity_that_carries_half_the_heat": 1.5}, "heat_carriers_along_the_best_direction": {"median_speed_km_per_s": 1.9, "median_lifetime_ps": 7.1, "percent_of_heat_capacity_that_carries_half_the_heat": 1.9}, "heat_carriers_along_the_worst_direction": {"median_speed_km_per_s": 1.8, "median_lifetime_ps": 37, "percent_of_heat_capacity_that_carries_half_the_heat": 0.15}, "frequency_below_which_heat_is_carried_cm-1": {"50%": 57, "90%": 169}, "percent_of_heat_by_frequency_cm-1": {"0 to 50": 44, "50 to 100": 26, "100 to 150": 15, "150 to 200": 7, "200 to 250": 0, "250 to 300": 1, "300 to 350": 1, "350 to 400": 1, "over 400": 4}, "percent_of_heat_by_branch": {"1": 15, "2": 16, "3": 15, "4": 9, "5": 11, "6": 4, "7 to 72": 30}, "modes_that_carry_the_most_heat": [{"branch": 3, "at": "q = (0, 1/13, 0)", "equivalent_wavevectors": 2, "frequency_cm-1": 38, "speed_km_per_s": 5.1, "lifetime_ps": 66, "percent_of_heat": 6.0}, {"branch": 2, "at": "q = (0, 1/13, 1/7)", "equivalent_wavevectors": 4, "frequency_cm-1": 28, "speed_km_per_s": 2.6, "lifetime_ps": 67, "percent_of_heat": 2.9}, {"branch": 2, "at": "q = (1/3, 1/13, 0)", "equivalent_wavevectors": 4, "frequency_cm-1": 28, "speed_km_per_s": 2.3, "lifetime_ps": 68, "percent_of_heat": 2.7}, {"branch": 3, "at": "q = (0, 0, 1/7)", "equivalent_wavevectors": 2, "frequency_cm-1": 33, "speed_km_per_s": 4.0, "lifetime_ps": 43, "percent_of_heat": 2.6}, {"branch": 4, "at": "q = (1/3, 0, 0)", "equivalent_wavevectors": 2, "frequency_cm-1": 35, "speed_km_per_s": 3.5, "lifetime_ps": 43, "percent_of_heat": 2.6}, {"branch": 1, "at": "q = (1/3, 1/13, 1/7)", "equivalent_wavevectors": 8, "frequency_cm-1": 33, "speed_km_per_s": 2.3, "lifetime_ps": 37, "percent_of_heat": 2.4}, {"branch": 4, "at": "q = (0, 1/13, 1/7)", "equivalent_wavevectors": 4, "frequency_cm-1": 52, "speed_km_per_s": 4.6, "lifetime_ps": 15, "percent_of_heat": 2.1}, {"branch": 1, "at": "q = (1/3, 0, 1/7)", "equivalent_wavevectors": 4, "frequency_cm-1": 30, "speed_km_per_s": 2.4, "lifetime_ps": 48, "percent_of_heat": 2.0}], "heat_capacity_weighted_anharmonic_linewidth_percent_of_frequency": 1.7, "cubic_forces_at_classical_thermal_displacements_percent_of_harmonic": 17, "four_phonon_percent_of_heat_carrying_phonons_scattering": 7, "tunnelling_percent_of_conductivity": 4}, "ground_state": {"method": "r²SCAN+rVV10", "program": "dft", "energy_above_hull_meV_per_atom": 0, "magnetic_order": "none"}, "notes_on_the_results": {"notes": ["The isotopes' scattering is by Tamura's formula, with each atom's density of modes from our own sum over 13,888 wavevectors, in place of phono3py's widths.", "The four-phonon rates are our own sum of the golden rule. Beside the quartic constants, their amplitude has the cubic ones in second order, which cancel much of the quartic term where stiff bonds swing.", "Resonances, which the three-phonon rates already count, are subtracted from the four-phonon ones, and a rate that then falls below zero is set to zero.", "The conductivity along a may not be converged, since the mesh of phonons has no more wavevectors along a than the coarser one that checks it.", "The conductivity would be 8% higher without four-phonon scattering, and 3% lower in the relaxation-time approximation.", "Our own correction for the longest sound waves, which phono3py's mesh samples poorly, gives 13% of the conductivity.", "The grains' walls are taken to scatter every phonon. The conductivity in grains includes 0.23 W/(m K) of tunnelling, which was calculated again with the walls' scattering added to the modes' widths. The values by axis within one grain include tunnelling.", "Tunnelling isn't calculated again for the mean values without four-phonon scattering and with one isotope of each element, but is held at 0.23 W/(m K).", "By the fitted force constants, the lowest optical mode at Γ is 37 cm⁻¹, moving the atoms mostly along c, with 83% of its kinetic energy on Lu and 13% on O; and the lowest mode of the waves that double the cell, at q = (1/2, 0, 0), is 25 cm⁻¹, moving the atoms mostly along c, with 76% of its kinetic energy on Lu and 13% on O. Under 40 cm⁻¹ the fit can be off by tens of cm⁻¹, and can hide a weak instability. A mode can be low because its atoms are heavy, so these shares needn't show which atom is held most loosely.", "A separate calculation of its harmonic spectrum, by frozen waves, found no imaginary mode at its own wavevectors."]}, "run_times": {"this_property": ["Drawing of randomly displaced supercells: 2 s on 4 vCPUs (AMD EPYC).", "r²SCAN+rVV10 single point, 62 runs: from 7 s (96 atoms, 2 k-points) to 26 s (120 atoms, 6 k-points) on 16 vCPUs, summing to 13 min.", "r²SCAN DFPT permittivity and Born charges with their ground state (24 atoms, 36 k-points, further k-points of its own for the field's response): 14 s on 16 vCPUs (AMD EPYC).", "phono3py and our own script, phonon Boltzmann transport with three-phonon scattering and randomly sampled four-phonon processes, after a fit of force constants to given forces (24 atoms, 273 three-phonon q-points): 31 min on 16 vCPUs (AMD EPYC).", "Together these used 12 vCPU-hours."]}}